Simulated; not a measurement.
{"formula": "SrAgVTe3", "space_group": "P2_1/m", "property": "orbital make-up of the electronic states", "method": {"name": "r²SCAN+rVV10, with Löwdin's projections of the states", "program": "our DFT code", "known_error": "In our tests on 61 crystals, our DFT code and VASP agreed within 0.05 eV on a centre and 1 point on a share nine times in ten, but another choice of orbitals often changes a share by 10 to 60% of itself, and typically moves a centre by 0.1 eV, or by 0.3 for an early metal's d and 0.7 for a metal's p."}, "notes": ["Our DFT code projects the states on free atoms' orbitals, made orthogonal by Löwdin's method, and our own script averages over energy, so counts and shares are approximate.", "A shell's centre is the mean energy of the middle 80% of its filled states, over all its element's atoms, and its marks are the means around their 10% and 90% points. Its count includes its share of the bonds, so a formally empty shell has one too.", "Energies are from the Fermi level, and states are counted down to −12 eV, or −17 for V 3d, Te 5s and Te 5p. A shell may have gaps between its marks, so its centre is a mean and needn't be a level. Weight in a distant band can pull a mark far out, and the centre too.", "Densities of states are of both spins, and are converged to about 5%, except beside narrow peaks and in dips. Those at the Fermi level are averaged over about 0.1 eV, so beside a steep edge they take in its tail.", "The rest of the states lies in shells that aren't named, such as most elements' outer s, or in no orbital, as between the atoms. Most metals' empty p shells aren't projected on, so their neighbours' counts and shares take in part of that weight.", "The empty d shell of Sr is projected on for the shares, and not for the counts.", "The d shell of Sr is wide enough to take in part of the neighbours' states, so its weight at the Fermi level can be too high.", "These states are calculated without spin–orbit coupling, which would split Te 5p.", "The remaining notes are on the crystal's structure and ground state.", "r²SCAN+rVV10 can give a metal moments that are too large, or that the real one lacks, and can choose the wrong order."], "values": {"filled_shells": {"Ag 4d": {"electrons_per_atom": 9.9, "centre_eV": -4.69, "lower_mark_eV": -5.4, "upper_mark_eV": -3.0}, "V 3d": {"electrons_per_atom": 3.8, "centre_eV": -1.23, "lower_mark_eV": -3.3, "upper_mark_eV": -0.2}, "Te 5s": {"electrons_per_atom": 1.8, "centre_eV": -11.09, "lower_mark_eV": -11.7, "upper_mark_eV": -8.8}, "Te 5p": {"electrons_per_atom": 4.8, "centre_eV": -2.58, "lower_mark_eV": -4.7, "upper_mark_eV": -0.9}}, "states_at_the_fermi_level_per_eV_per_atom": 0.55, "mean_states_per_eV_per_atom_in_ranges_from_the_fermi_level": {"−1.5 to 0 eV": 0.71, "−0.3 to 0 eV": 0.54, "0 to 0.3 eV": 0.45, "0 to 1.5 eV": 0.12}, "shares_at_the_fermi_level_percent": {"V 3d": 56, "Te 5p": 35, "Sr 4d": 3, "Ag 4d": 3, "Te 5s": 1, "the rest": 3}, "states_at_the_fermi_level_per_eV_per_atom_of_its_element": {"Ag 4d": 0.086, "Sr 4d": 0.11, "V 3d": 1.86, "Te 5s": 0.006, "Te 5p": 0.38}}, "structure": {"cell": {"a": 8.164, "b": 4.245, "c": 9.841, "beta": 105.72}, "sites": [["Ag", "2e", 0.081, 0.25, 0.0904], ["Sr", "2e", 0.2172, 0.25, 0.7617], ["V", "2e", 0.6804, 0.25, 0.6654], ["Te", "2e", 0.1034, 0.25, 0.3732], ["Te", "2e", 0.5557, 0.25, 0.3675], ["Te", "2e", 0.7132, 0.25, 0.9573]], "relaxed_in": "r²SCAN+rVV10", "starting_structure": "a calculated one from the Open Quantum Materials Database"}, "ground_state": {"method": "r²SCAN+rVV10", "program": "our DFT code", "energy_above_hull_meV_per_atom": 82, "magnetic_order": "ferromagnetic"}, "notes_on_the_results": {"notes": ["Within 1.5 eV of the Fermi level the density of states, per eV and atom and averaged over about 0.1 eV, is highest (1.02) at the lower end of that range. Unaveraged, it is under 0.002, as in a gap or a very light band, from about +0.52 to +1.22 eV."]}, "run_times": {"this_property": ["Our DFT code, r²SCAN+rVV10 single point with density of states, 2 runs (12 atoms, 180 k-points, 1,008-point k-mesh for the density of states, spin-polarised): 2.1 to 3.5 min each on 16 vCPUs.", "Of these, the runs added for the analysis of the shells (methods run: r²SCAN+rVV10) used 34 vCPU-minutes.", "Of these, the runs added for the analysis of the Fermi level (methods run: r²SCAN+rVV10) used 57 vCPU-minutes.", "A calculation may also rest on runs that weren't added for it."]}}